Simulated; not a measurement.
{"formula": "Ta3CrAl2C2", "space_group": "P3m1", "property": "electric field gradients and quadrupole couplings", "method": {"name": "r²SCAN", "program": "dft", "known_error": "In our tests on 74 crystals, none a known magnet or with a U, 83 quadrupole couplings lay typically 10% from the measured ones, but small ones can be far off, and in four salts with nearly degenerate d orbitals Fe's Mössbauer splittings were mostly 1.6 to 3 times too large."}, "notes": ["The gradients are for atoms at rest. Vzz is the tensor's principal value of largest size. A coupling is the size of eQVzz/h, for the isotope's tabulated quadrupole moment Q (Stone, IAEA, INDC(NDS)-0833, 2021). A site's number counts its element's sites in the structure's order.", "Spin–orbit coupling is left out, which can move the gradients at and beside Ta. In our tests it moved some heavy elements' by next to nothing, and Bi's in Bi₂Se₃ by over half.", "The gradients are those of the magnetic state, whose order, uneven filling of the orbitals or slight distortion can give a site a gradient or an asymmetry that the structure's symmetry forbids. Where it makes a site's atoms differ, the largest is given. An NQR line leaves out the hyperfine field of that order, which would split it.", "The remaining notes are on the crystal's structure and ground state.", "r²SCAN puts the magnetic metals Cr, Fe and Co too low in energy beside many of their compounds, so one that has been made can seem unstable, most of all where that element is among its competing phases.", "r²SCAN can give a metal moments that are too large, or that the real one lacks, and can choose the wrong order."], "caution": "The crystal's structure or ground state is in some doubt; see the notes after the results.", "structure": {"cell": {"a": 3.053, "c": 13.705}, "sites": [["Ta", "1a", 0, 0, 0], ["Ta", "1a", 0, 0, 0.3268], ["Ta", "1b", "1/3", "2/3", 0.5109], ["Cr", "1b", "1/3", "2/3", 0.8334], ["Al", "1a", 0, 0, 0.6755], ["Al", "1b", "1/3", "2/3", 0.1629], ["C", "1c", "2/3", "1/3", 0.4193], ["C", "1c", "2/3", "1/3", 0.9034]], "relaxed_in": "r²SCAN", "starting_structure": "a calculated one from the Open Quantum Materials Database"}, "values": {"sites": {"Ta1": {"Vzz_1e21_V_per_m2": 14.1, "asymmetry": 0.0, "isotope": "181Ta", "quadrupole_coupling_size_MHz": 1077, "highest_NQR_line_MHz": 231}, "Ta2": {"Vzz_1e21_V_per_m2": 13.0, "asymmetry": 0.0, "isotope": "181Ta", "quadrupole_coupling_size_MHz": 997, "highest_NQR_line_MHz": 214}, "Ta3": {"Vzz_1e21_V_per_m2": 7.71, "asymmetry": 0.0, "isotope": "181Ta", "quadrupole_coupling_size_MHz": 591, "highest_NQR_line_MHz": 127}, "Cr": {"Vzz_1e21_V_per_m2": 0.79, "asymmetry": 0.0, "isotope": "53Cr", "quadrupole_coupling_size_MHz": 2.87, "highest_NQR_line_MHz": 1.44}, "Al1": {"Vzz_1e21_V_per_m2": -3.99, "asymmetry": 0.0, "Vzz_axis": "along c", "isotope": "27Al", "quadrupole_coupling_size_MHz": 14.1, "highest_NQR_line_MHz": 4.24}, "Al2": {"Vzz_1e21_V_per_m2": -3.9, "asymmetry": 0.0, "Vzz_axis": "along c", "isotope": "27Al", "quadrupole_coupling_size_MHz": 13.8, "highest_NQR_line_MHz": 4.15}, "C1": {"Vzz_1e21_V_per_m2": 0.32, "asymmetry": 0.0}, "C2": {"Vzz_1e21_V_per_m2": 0.33, "asymmetry": 0.0}}}, "ground_state": {"method": "r²SCAN", "program": "dft", "energy_above_hull_meV_per_atom": 99, "magnetic_order": "ferromagnetic", "kind_of_order_is_decided_in_this_method": false}, "notes_on_the_results": {"notes": ["By Löwdin's projections, Al1's p orbital along the axis of Vzz holds 0.98 electrons, and the two across it 0.67 each on average; Al2's p orbital along the axis of Vzz holds 0.98 electrons, and the two across it 0.68 each on average. These counts move charge from anions to cations, so they compare only between sites with like neighbours, and to about 0.03 electron. In our tests such counts followed large changes of a gradient, but not always those of about 10%.", "At Ta1, Ta2, Ta3, Cr, C1 and C2, a coarser mesh of k-points may change the gradient by up to a quarter, or by 0.04 × 10²¹ V/m² where it is small.", "The remaining notes are on the crystal's structure and ground state.", "The magnetic order is undecided, since the lowest states are too close to rank with confidence."]}, "run_times": {"this_property": ["r²SCAN single point with electric field gradients, 2 runs (8 atoms, spin-polarised): 68 s (1,764 k-points) and 95 s (4,374 k-points) on 16 vCPUs (AMD EPYC).", "r²SCAN single point (8 atoms, 1,024 k-points, spin-polarised): 45 s on 16 vCPUs (AMD EPYC).", "Together these used 55 vCPU-minutes."]}}